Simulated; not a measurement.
{"formula": "ZnPdF6", "space_group": "R-3", "property": "point defect", "of": {"defect": "O on F's site"}, "method": {"name": "HSE06 supercell at one k-point, with the atoms held where r²SCAN left them after a search in PBEsol, and corrected for its size", "program": "VASP 6.6.1, with our DFT code for the band gap and the permittivities, and pydefect 0.10.1 for the correction"}, "notes": ["Charges from +1 to −1 were calculated, in a supercell of 64 atoms whose images lie 9.9 Å apart. There, at one mean-value k-point, away from Γ, VASP relaxed ten defect structures with PBEsol, and then, with r²SCAN, the best at each charge that the defect held. A relaxation stops, often at its first step in the second functional, once it is predicted to gain under 4 meV more in the first or 8 meV in the second, and that gain is counted. One that runs out of steps may have up to 50 meV left. The size correction (after Kumagai and Oba) uses a static permittivity of 6.0 to 7.0 by axis.", "Each charge's spin was chosen at a k-point that splits degenerate levels, and in PBEsol unless another came close there, so a higher one may be the true one. Only the nearest neighbours are listed, so longer bonds may be left out.", "In such a compound of Pd, HSE06's gap may be too wide as well as too narrow, and the levels' depths err with it.", "The remaining notes are on the crystal's structure and ground state.", "In our tests on compounds of Rh, Ir, Pd, Pt or Au with oxygen or a halogen, the gap in r²SCAN was typically 30 to 50% narrower than HSE06's, which may itself be too wide."], "caution": "Some of these results are doubtful; see the notes after them.", "structure": {"cell": {"a": 4.954, "c": 13.646}, "sites": [["Zn", "3a", 0, 0, 0], ["Pd", "3b", 0, 0, 0.5], ["F", "18f", 0.0102, 0.3594, 0.2485]], "relaxed_in": "r²SCAN", "starting_structure": "a measured one from the Crystallography Open Database"}, "values": {"host_band_gap_eV": 3.87, "stable_charges": null, "transition_levels": [{"charges": "+1/0", "above_valence_band_eV": 0.57, "below_conduction_band_eV": 3.3}, {"charges": "0/-1", "above_valence_band_eV": null, "below_conduction_band_eV": null}]}, "ground_state": {"method": "r²SCAN", "program": "our DFT code", "energy_above_hull_meV_per_atom": 0, "magnetic_order": "none"}, "notes_on_the_results": {"notes": ["VASP then ran HSE06 on three of the defect's structures and on the perfect cell, with the atoms held. Those are the states that were stable in r²SCAN or might become so, and the hybrid hasn't tested any other charge. The valence-band top is the perfect cell's highest level, moved by r²SCAN's step from its k-point to the true top, and the gap of 3.9 eV is HSE06's by our DFT code.", "The study in r²SCAN has these doubts. At a charge of −1, but for the move of the conduction-band bottom to HSE06's, electrons are bound hardly more deeply than in the perfect crystal, if at all, and may lie on the host. So that charge isn't counted. Whether a charge more negative than 0 is stable isn't known, since that turns on an energy that this method can't give. The hybrid ran only on its structures, so a level beside a charge of −1 isn't settled here either.", "As the Fermi level rises through the gap, the defect's charge seems to go from +1 to 0, then −1. (+1/0) lies 0.57 eV above the valence-band top and 3.30 eV below the conduction-band bottom. (0/−1) isn't settled, and came out 3.71 eV above the valence-band top and 0.15 eV below the conduction-band bottom.", "Counting from the valence-band top, the study from r²SCAN's energies, in the same gap, has (+1/0) at 1.23 eV; (0/−1) at 3.42 eV. Not all of that study's levels are settled.", "At a charge of −1, it has 1 Pd at 1.88 Å and 1 Zn at 1.89 Å, where F had 1 Pd at 1.92 Å and 1 Zn at 2.01 Å. At a charge of 0, with one unpaired electron and 93% of the atoms' spin on one O, it has 1 Pd at 1.89 Å and 1 Zn at 2.02 Å, where F had 1 Pd at 1.92 Å and 1 Zn at 2.01 Å. At a charge of +1, with two unpaired electrons and 73% of the atoms' spin on one O, it has 1 Pd at 1.84 Å and 1 Zn at 2.11 Å, where F had 1 Pd at 1.92 Å and 1 Zn at 2.01 Å.", "At a charge of +1, HSE06 leaves a force of 1.0 eV/Å, net of any in the perfect cell, on an atom, so that state might gain up to some tenths of an eV by relaxing."], "on_the_method": {"known_error": "Only two deep acceptors' levels were checked, which were 0.06 and 0.13 eV deeper than measured."}}, "run_times": {"this_property": ["Our DFT code, r²SCAN single point (8 atoms, 100 k-points): 5 s on 4 vCPUs (AMD EPYC).", "Our DFT code, HSE06 single point with band energies (8 atoms, 100 k-points, bands at 1 k-point): 22 s on 16 vCPUs (AMD EPYC).", "Our DFT code, r²SCAN single point with band energies (8 atoms, 6×6×6 k-mesh, bands at 4 k-points): 6 s on 4 vCPUs (AMD EPYC).", "Our DFT code, r²SCAN DFPT Γ-point phonons, permittivity and Born charges with their ground state (8 atoms, 196 k-points, further k-points of its own for the field's response): 17 s on 16 vCPUs (AMD EPYC).", "pydefect, finite-size charge corrections, 11 runs: 2 to 3 s each on 4 vCPUs, summing to 27 s.", "Its runs, timed or not, include those on the perfect crystal, and the semilocal search for the defect's structures."]}}